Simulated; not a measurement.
{"formula": "NaFe2(HPO4)(PO4)", "space_group": "P-1", "property": "refractive index and optical absorption", "method": {"name": "r²SCAN+U by independent particles, moved to HSE06's gap, without excitons, local fields, phonons or spin–orbit coupling", "program": "dft", "known_error": "We have no test on magnets, and in our tests on 54 other crystals with direct gaps over 1.2 eV, it missed the refractive index measured below the gap by 3% on average."}, "notes": ["In a magnet one shift for all transitions is crude, and those within an ion's own shell, which colour many such crystals, are missing.", "The onsets share the error of HSE06's gap. In our tests on 44 magnetic insulators of 3d metals, HSE06 missed the measured gap, mostly an edge of absorption, by 0.7 eV on average, and was usually too wide.", "The remaining notes are on the crystal's structure and ground state.", "In our tests on oxides, the gap in r²SCAN with a U missed measured ones by 0.5 eV on average, and was about as often too wide as too narrow.", "r²SCAN+U can choose the wrong magnetic order, or give one to a crystal that really has none."], "values": {"refractive_index_at_long_wavelengths": 1.59, "electronic_permittivity": 2.53, "refractive_index_at_589_nm": 1.61, "refractive_index_at_589_nm_by_polarisation": {"at 14° from c": 1.59, "at 29° from a": 1.6, "at 49° from b": 1.62}, "birefringence_at_long_wavelengths": 0.032, "birefringence_at_589_nm": 0.033, "abbe_number": 52, "onset_of_direct_absorption_at_1_per_μm_eV": 4.36, "onset_above_band_gap_eV": 0.62, "onset_of_direct_absorption_at_10_per_μm_eV": 6.67, "direct_absorption_at_589_nm_per_μm": 0, "efficiency_of_an_ideal_solar_cell_0.5_μm_thick_by_direct_absorption_percent": 0.0}, "structure": {"cell": {"a": 5.192, "b": 8.502, "c": 8.865, "alpha": 94.52, "beta": 100.7, "gamma": 105.29}, "sites": [["Na", "2i", 0.0744, 0.313, 0.3132], ["Fe", "2i", 0.1839, 0.8804, 0.0931], ["Fe", "2i", 0.2779, 0.3961, 0.7271], ["H", "2i", 0.4257, 0.9383, 0.624], ["P", "2i", 0.3518, 0.7473, 0.4264], ["P", "2i", 0.3782, 0.2571, 0.063], ["O", "2i", 0.1002, 0.6004, 0.365], ["O", "2i", 0.1896, 0.1184, 0.1289], ["O", "2i", 0.207, 0.2587, 0.899], ["O", "2i", 0.3036, 0.8238, 0.5841], ["O", "2i", 0.3478, 0.7736, 0.9469], ["O", "2i", 0.38, 0.8793, 0.3172], ["O", "2i", 0.3892, 0.3085, 0.5395], ["O", "2i", 0.4168, 0.4177, 0.166]], "relaxed_in": "r²SCAN+U (U = 2.5 eV on Fe)", "starting_structure": "a measured one from the Crystallography Open Database"}, "ground_state": {"method": "r²SCAN+U", "program": "dft", "energy_above_hull_meV_per_atom": 22, "magnetic_order": "ferrimagnetic"}, "notes_on_the_results": {"notes": ["Every transition is moved up by 0.69 eV, which makes the least direct gap 3.83 eV, as in HSE06. The band gap in HSE06 is 3.74 eV, and without a phonon or the flip of a spin nothing is absorbed between the two.", "The transition across r²SCAN+U's least direct gap, at Γ, is weak: its Kane energy 2|p|²/m is 0.01 eV, as a mean over polarisations. That is summed over the 3 transitions within about 0.03 eV of the lowest. No transition at that point up to 3.0 eV higher has a mean Kane energy of 1 eV.", "Direct absorption that is under 1 per μm, but can still matter in a thick piece, begins at the least direct gap of 3.83 eV.", "Some polarisation reaches 1 per μm at 4.07 eV, and each has done so by 4.73 eV. But they don't all reach it at once until 5.63 eV.", "Up to 11 eV, the mean ε₂, smoothed by 0.1 eV, has peaks of 0.11 at 4.4 eV and 1.1 at 7.3 eV.", "The remaining notes are on the crystal's structure and ground state.", "Its opposed Fe moments are equal, as in an antiferromagnet, and it counts as ferrimagnetic only because no symmetry relates their sites."]}, "run_times": {"this_property": ["HSE06 single point with band energies (28 atoms, 18 k-points, bands at 8 k-points, spin-polarised): 75 s on 16 vCPUs (AMD EPYC).", "r²SCAN+U single point with independent-particle optics (28 atoms, 120 k-points, 201 bands, k·p interpolation between the k-points, spin-polarised): 2.7 min on 16 vCPUs (AMD EPYC).", "r²SCAN+U single point with independent-particle optics (28 atoms, 120 k-points, 1 k-point for the optics, 63 empty bands, spin-polarised): 2.6 min on 16 vCPUs (AMD EPYC).", "Together these used 1.7 vCPU-hours."]}}